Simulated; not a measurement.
{"formula": "RhPdZn6", "space_group": "Fmmm", "property": "plasma frequency and Fermi velocity", "method": {"name": "r²SCAN", "program": "The DFT code and BoltzTraP2 26.3.1", "known_error": "In our tests on 28 metals, its plasma frequencies missed the measured ones by 13% in the median and were mostly too high, most of all in the magnets Fe and FeSn, at 1.7 and 2.6 times the measured."}, "notes": ["BoltzTraP2 interpolated the bands from 779 irreducible k-points. The sums over the Fermi surface are at 300 K, without spin–orbit coupling. The plasma frequency is Drude's, unscreened. All electrons are taken to have one mean free path λ, which isn't calculated. Correlations that make electrons heavier are left out."], "structure": {"cell": {"a": 5.717, "b": 7.213, "c": 10.769}, "sites": [["Rh", "4a", 0, 0, 0], ["Pd", "4b", 0, 0, 0.5], ["Zn", "8i", 0, 0, 0.2462], ["Zn", "16j", 0.25, 0.25, 0.121]], "relaxed_in": "r²SCAN", "starting_structure": "a calculated one from the Alexandria database"}, "values": {"plasma_frequency_eV": 6.15, "rms_fermi_velocity_1e5_m_per_s": 7.99, "resistivity_times_mean_free_path_1e-16_ohm_m2": 11.1, "lowest_plasma_frequency_eV": 5.66, "highest_plasma_frequency_eV": 6.41, "resistivity_times_mean_free_path_along_best_axis_1e-16_ohm_m2": 10.0, "resistivity_times_mean_free_path_along_worst_axis_1e-16_ohm_m2": 13.1}, "ground_state": {"method": "r²SCAN", "program": "dft", "energy_above_hull_meV_per_atom": 90, "magnetic_order": "none"}, "notes_on_the_results": {"notes": ["The plasma frequency is 6.41 eV along b, 6.35 along c and 5.66 along a, with a root mean square of 6.15. On their own k-mesh, these sums have 0.31 states per eV and atom at the Fermi level.", "The resistivity times λ is 10.0 × 10⁻¹⁶ Ω m² along b, 10.5 along c and 13.1 along a, with a harmonic mean of 11.1."]}, "run_times": {"this_property": ["r²SCAN single point with band energies (8 atoms, 384 k-points, bands at 129 k-points): 38 s on 4 vCPUs (Intel Xeon).", "r²SCAN single point with band energies, 4 runs (8 atoms, 384 k-points): from 10 s (bands at 320 k-points) to 31 s (bands at 779 k-points) on 16 vCPUs (Intel Xeon), summing to 81 s.", "BoltzTraP2, band interpolation and Boltzmann transport, 3 runs (8 atoms, 5 bands): from 10 s (129 irreducible k-points) to 17 s (779 irreducible k-points) on 4 vCPUs, summing to 37 s.", "Together these used 27 vCPU-minutes."]}}